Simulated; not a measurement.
{"formula": "YPdZnGe2", "space_group": "I-4m2", "property": "orbital make-up of the electronic states", "method": {"name": "r²SCAN, with Löwdin's projections of the states", "program": "our DFT code", "known_error": "In our tests on 61 crystals, our DFT code and VASP agreed within 0.05 eV on a centre and 1 point on a share nine times in ten, but another choice of orbitals often changes a share by 10 to 60% of itself, and typically moves a centre by 0.1 eV, or by 0.3 for an early metal's d and 0.7 for a metal's p."}, "notes": ["Our DFT code projects the states on free atoms' orbitals, made orthogonal by Löwdin's method, and our own script averages over energy, so counts and shares are approximate.", "A shell's centre is the mean energy of the middle 80% of its filled states, over all its element's atoms, and its marks are the means around their 10% and 90% points. Its count includes its share of the bonds, so a formally empty shell has one too.", "In our tests against measurement (in arXiv:1505.05245 and arXiv:2007.11150), r²SCAN put the d states of Zn and Cd 1.6 to 3.2 eV too high.", "Energies are from the Fermi level, and states are counted down to −12 eV, or −17 for Y 4d, Zn 3d, Ge 4s and Ge 4p. A shell may have gaps between its marks, so its centre is a mean and needn't be a level. Weight in a distant band can pull a mark far out, and the centre too.", "Densities of states are of both spins, and are converged to about 5%, except beside narrow peaks and in dips. Those at the Fermi level are averaged over about 0.1 eV, so beside a steep edge they take in its tail.", "The rest of the states lies in shells that aren't named, such as most elements' outer s, or in no orbital, as between the atoms. Most metals' empty p shells aren't projected on, so their neighbours' counts and shares take in part of that weight.", "The d shell of Y is wide enough to take in part of the neighbours' states, so its weight in the filled states and at the Fermi level can be too high."], "structure": {"cell": {"a": 4.091, "c": 10.735}, "sites": [["Y", "2a", 0, 0, 0], ["Pd", "2c", 0, 0.5, 0.25], ["Zn", "2d", 0, 0.5, 0.75], ["Ge", "4e", 0, 0, 0.387]], "relaxed_in": "r²SCAN", "starting_structure": "a calculated one from the Alexandria database"}, "values": {"filled_shells": {"Y 4d": {"electrons_per_atom": 2.2, "centre_eV": -2.83, "lower_mark_eV": -8.6, "upper_mark_eV": -0.5}, "Pd 4d": {"electrons_per_atom": 9.3, "centre_eV": -3.82, "lower_mark_eV": -5.4, "upper_mark_eV": -1.9}, "Zn 3d": {"electrons_per_atom": 9.9, "centre_eV": -8.07, "lower_mark_eV": -8.4, "upper_mark_eV": -7.6}, "Ge 4s": {"electrons_per_atom": 1.4, "centre_eV": -9.64, "lower_mark_eV": -11.5, "upper_mark_eV": -3.8}, "Ge 4p": {"electrons_per_atom": 3.3, "centre_eV": -3.77, "lower_mark_eV": -7.5, "upper_mark_eV": -1.2}}, "states_at_the_fermi_level_per_eV_per_atom": 0.2, "mean_states_per_eV_per_atom_in_ranges_from_the_fermi_level": {"−1.5 to 0 eV": 0.34, "−0.3 to 0 eV": 0.21, "0 to 0.3 eV": 0.19, "0 to 1.5 eV": 0.32}, "shares_at_the_fermi_level_percent": {"Y 4d": 38, "Ge 4p": 35, "Pd 4d": 14, "Ge 4s": 4, "Zn 3d": 1, "the rest": 9}, "states_at_the_fermi_level_per_eV_per_atom_of_its_element": {"Y 4d": 0.37, "Pd 4d": 0.13, "Zn 3d": 0.008, "Ge 4s": 0.019, "Ge 4p": 0.17}}, "ground_state": {"method": "r²SCAN", "program": "our DFT code", "energy_above_hull_meV_per_atom": 0, "magnetic_order": "none"}, "notes_on_the_results": {"notes": ["Within 1.5 eV of the Fermi level the density of states, per eV and atom and averaged over about 0.1 eV, is highest (0.57) at the lower end of that range. Within 1.5 eV of the Fermi level it is lowest (0.16) at +0.35 eV."]}, "run_times": {"this_property": ["Our DFT code, r²SCAN single point with density of states (5 atoms, 9×9×9 k-mesh, 17×17×17 k-mesh for the density of states): 48 s on 4 vCPUs (AMD EPYC)."]}}